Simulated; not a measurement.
{"formula": "LaTh3Bi4", "space_group": "Cmmm", "property": "electric field gradients and quadrupole couplings", "method": {"name": "r²SCAN+rVV10", "program": "dft", "known_error": "In our tests on 74 crystals, 83 quadrupole couplings of various elements lay typically 10% from the measured ones, and within 25% four times in five, though small ones can be far off."}, "notes": ["Spin–orbit coupling is left out, which can move the gradients at and beside Th and Bi. In our tests it moved some heavy elements' by next to nothing, and Bi's in Bi₂Se₃ by over half."], "caution": "Some of these results are doubtful; see the notes after them.", "structure": {"cell": {"a": 9.193, "b": 12.989, "c": 4.59}, "sites": [["La", "2a", 0, 0, 0], ["Th", "2b", 0.5, 0, 0], ["Th", "4f", 0.25, 0.25, 0.5], ["Bi", "4h", 0.253, 0, 0.5], ["Bi", "4i", 0, 0.2512, 0]], "relaxed_in": "r²SCAN+rVV10", "starting_structure": "a calculated one from the Alexandria database"}, "values": {"sites": null}, "ground_state": {"method": "r²SCAN+rVV10", "program": "dft", "energy_above_hull_meV_per_atom": 10, "magnetic_order": "none"}, "notes_on_the_results": {"notes": ["The gradients are for atoms at rest. Vzz is the tensor's principal value of largest size, in 10²¹ V/m², and η its asymmetry. C_Q is the size of eQVzz/h, for ²⁰⁹Bi, which has spin 9/2 and Q = −422 mb (arXiv:2503.19488). A site's number counts its element's sites in the structure's order. None is given as a value, since a gradient at Bi didn't settle.", "The gradient at Bi1 didn't settle, since its Vzz of about +0.05 changes by 0.27 on a coarser mesh of k-points.", "The gradient at Bi2 didn't settle, since its Vzz of about +0.09 changes by 0.40 on a coarser mesh of k-points.", "Vzz at other sites: La −0.13, Th1 +0.57, Th2 −0.49. Vzz at La and Th is unsure, since it changes much with the k-points.", "At another element's site that isn't called unsure, a coarser mesh of k-points may change the gradient by up to a quarter, or by 0.04 × 10²¹ V/m² where it is small."]}, "run_times": {"this_property": ["r²SCAN+rVV10 single point with electric field gradients, 2 runs (8 atoms, 800 eV cutoff): 88 s (704 k-points) and 2.1 min (1,458 k-points) on 16 vCPUs (Intel Xeon)."]}}